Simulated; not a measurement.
{"formula": "EuI2", "space_group": "Pbca", "property": "band gap", "method": {"name": "HSE06, without phonons or spin–orbit coupling, but for the values that name the coupling", "program": "our DFT code", "known_error": "In our tests on three rock-salt chalcogenides of divalent europium, HSE06's gap was 1 to 1.5 eV narrower than the measured one, and we have no test on its other compounds."}, "notes": ["The least direct gap is taken within one spin.", "With divalent europium this gap depends on the code: VASP's is usually about 0.3 eV narrower than our DFT code's.", "HSE06's band edges were sought on its k-mesh, at points where the ground state's bands lie at or near their edges, and where its own levels pointed to a narrower gap. So a place that symmetry doesn't fix is usually taken from those bands, and is only rough.", "That is with the moments along c, and is only an estimate, since a magnet's band edges may be other states in the two methods.", "Coordinates of k are in the reciprocal axes of the conventional cell.", "The remaining notes are on the crystal's structure and ground state.", "r²SCAN can make the volume of a compound of divalent Eu 5% too small.", "r²SCAN puts europium's filled 4f states too high, so the real gap may be much wider than r²SCAN's.", "r²SCAN+rVV10 can choose the wrong magnetic order, or give one to a crystal that really has none."], "caution": "The crystal's structure or ground state is in some doubt; see the notes after the results.", "values": {"band_gap_eV": 3.51, "gap_type": "indirect, but nearly direct", "valence_top_at": "Γ", "conduction_bottom_at": "near k = (0, 0, 0.28)", "least_direct_gap_eV": 3.53, "least_direct_gap_at": "near k = (0, 0, 0.25)", "band_gap_with_spin_orbit_eV": 3.24}, "structure": {"cell": {"a": 7.791, "b": 14.913, "c": 8.189}, "sites": [["Eu", "8c", 0.2213, 0.1078, 0.0536], ["I", "8c", 0.0078, 0.0379, 0.7287], ["I", "8c", 0.169, 0.701, 0.3963]], "relaxed_in": "r²SCAN+rVV10", "starting_structure": "a calculated one from the Materials Project"}, "ground_state": {"method": "r²SCAN+rVV10", "program": "our DFT code", "energy_above_hull_meV_per_atom": 6, "band_gap_eV": 1.44, "band_gap_with_spin_orbit_eV": 1.17, "magnetic_order": "ferromagnetic"}, "notes_on_the_results": {"notes": ["At their nearest, the two edges' k-points lie 0.22 Å⁻¹ apart.", "Both edges belong to the majority spin.", "The gap with spin–orbit coupling is HSE06's, less the 0.27 eV that the coupling takes from the gap in r²SCAN+rVV10 on this structure.", "The remaining notes are on the crystal's structure and ground state.", "The crystal lies 6 meV per atom above another structure of this formula, a measured one (COD 2017368) in space group Pnma.", "The ground state's band edges weren't searched for again with spin–orbit coupling, so its gap with that may be too wide."]}, "run_times": {"this_property": ["Our DFT code, HSE06 single point with band energies (24 atoms, 8 k-points, bands at 7 k-points, spin-polarised): 4.3 min on 32 vCPUs (Intel Xeon)."]}}